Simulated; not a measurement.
{"property": "energy of a planar fault", "host": "BN", "host_structure": "zinc-blende", "fault": "twin lamella three spacings thick on (1 1 1)", "series": ["The twin lamella three spacings thick on (1 1 1) in zinc-blende crystals", "Planar faults in zinc-blende BN"], "definition": "The energy is the excess over the perfect crystal, for each unit of the fault's area. The energy is the whole inclusion's, with both its faces.", "method": "r²SCAN, with plane waves and PAW, in a periodic cell of 48 atoms with no vacuum, and one fault in its 50 Å. The stacking defines the structure, so none was searched for. The atoms and the cell relaxed along the normal, keeping the threefold symmetry. The plane waves faded out smoothly about a cutoff of 510 eV, with Gaussian smearing of 0.01 eV, and energies are taken to zero width. It was relaxed on 11×11×1 k-points, and its energy is on 18×18×1. The DFT code's search for lower electronic states ran on each final structure, and included magnetic ones. HSE06, PBEsol and LDA repeated it as single points on r²SCAN's structures, at 480, 480 and 480 eV. The structures were scaled by 0.999 for PBEsol and 0.992 for LDA, which brings the pure host to that functional's own volume. HSE06 took the coarser mesh, and its energies add r²SCAN's change from that to the finer one. TASK gave band edges alone. There is no spin–orbit coupling, and no vibration or temperature. Neighbours are listed out to 1.91 Å, or to 1.22 times the nearest one's distance if that is more.", "known_errors": "Against measured intrinsic, I2 and single Shockley faults in 20 semiconductors, the median error was 10% (6 mJ/m²) in r²SCAN, 11% in HSE06, 18% in PBEsol and 29% in LDA. r²SCAN missed by a factor of 1.7 to 4.6 in ZnO, where it was low, and in GaN, InN, BeO, ZnS and ZnSe, where it was high. Other stackings' energies weren't checked. Cells half as long again moved 14 faults' energies by 1.2 mJ/m² (0.5%) on average, and at most by 9 (2.5%).", "fault_energy_mJ_per_m2": {"r2SCAN": 188, "HSE06": 190, "PBEsol": 155, "LDA": 167}, "agreement": "The methods agree on the sign. They span 35, or 20% of their mean size.", "band_edges": {"about": "These are one-electron levels of the repeated cell, with no exciton. Each shift is from the perfect crystal's edge, aligned by the atoms' potentials midway between faults, and a narrowing over the gap means that the bands overlap. r²SCAN looked for the edges at the crystal's valleys and along lines of the plane's zone, and the other functionals took its best k-points, which are in the cell's first two reciprocal vectors. A share is a level's within 6 Å of a fault's middle, where 21% of the atoms lie. A level that the fault binds weakly or repels depends on the faults' spacing, and on the field that their steps of potential leave between them. A shift away from the gap comes from the repetition, and a lone fault has none. Against 12 measured falls of an exciton's energy at stacking faults, HSE06's narrowing had a median error of 23% (0.03 eV). It was within 15% for six of seven faults in 4H-SiC and 78% too large for the (4,1) fault, and 31 to 52% too small in GaN, ZnO and GaAs. Other boundaries' levels weren't checked. Cells half as long again moved five narrowings by 0.02 eV (14%) on average, and more than doubled 3C-SiC's, which is polar.", "HSE06": {"perfect_gap_eV": 5.789, "narrowing_eV": -0.014, "last_filled_level": {"shift_eV": 0.029, "share_near_a_fault": 0.47, "k_in_the_plane": [0.0, 0.0]}, "first_empty_level": {"shift_eV": 0.043, "share_near_a_fault": 0.01, "k_in_the_plane": [0.5, 0.0]}}, "r2SCAN": {"perfect_gap_eV": 4.996, "narrowing_eV": -0.015, "last_filled_level": {"shift_eV": 0.027, "share_near_a_fault": 0.47, "k_in_the_plane": [0.0, 0.0]}, "first_empty_level": {"shift_eV": 0.042, "share_near_a_fault": 0.01, "k_in_the_plane": [0.5, 0.0]}}, "TASK": {"perfect_gap_eV": 5.441, "narrowing_eV": -0.013, "last_filled_level": {"shift_eV": 0.03, "share_near_a_fault": 0.45, "k_in_the_plane": [0.0, 0.0]}, "first_empty_level": {"shift_eV": 0.044, "share_near_a_fault": 0.01, "k_in_the_plane": [0.5, 0.0]}}, "agreement_on_the_narrowing": "The methods agree on the sign. They span 0.002, or 14% of their mean size."}, "rise_in_an_electron's_potential_energy_across_the_fault_towards_the_cation_face_eV": {"r2SCAN": 0.083, "HSE06": 0.089, "PBEsol": 0.08, "LDA": 0.072}, "at_the_fault_r2SCAN": {"energy_for_each_cell_of_the_plane_meV": 66.2, "area_of_that_cell_ang2": 5.64, "on_the_coarser_mesh_mJ_per_m2": 188, "expansion_along_the_normal_ang": 0.037, "before_relaxing_mJ_per_m2": 203, "layers_by_cubic_or_hexagonal_stacking": "cccccccccchcchcccccccccc", "nearest_inequivalent_atoms": [{"element": "N", "height_ang": -4.45, "stacking": "cubic", "neighbours_ang": "4 B at 1.564", "bader_charge_e": -2.27}, {"element": "B", "height_ang": -3.92, "stacking": "hexagonal", "neighbours_ang": "3 N at 1.564, 1 N at 1.576", "bader_charge_e": 2.26}, {"element": "N", "height_ang": -2.35, "stacking": "hexagonal", "neighbours_ang": "3 B at 1.564, 1 B at 1.576", "bader_charge_e": -2.26}, {"element": "B", "height_ang": -1.82, "stacking": "cubic", "neighbours_ang": "4 N at 1.564", "bader_charge_e": 2.27}, {"element": "N", "height_ang": -0.26, "stacking": "cubic", "neighbours_ang": "4 B at 1.563", "bader_charge_e": -2.26}, {"element": "B", "height_ang": 0.26, "stacking": "cubic", "neighbours_ang": "4 N at 1.563", "bader_charge_e": 2.26}, {"element": "N", "height_ang": 1.82, "stacking": "cubic", "neighbours_ang": "4 B at 1.564", "bader_charge_e": -2.27}, {"element": "B", "height_ang": 2.35, "stacking": "hexagonal", "neighbours_ang": "3 N at 1.564, 1 N at 1.576", "bader_charge_e": 2.26}, {"element": "N", "height_ang": 3.92, "stacking": "hexagonal", "neighbours_ang": "3 B at 1.564, 1 B at 1.576", "bader_charge_e": -2.26}, {"element": "B", "height_ang": 4.45, "stacking": "cubic", "neighbours_ang": "4 N at 1.564", "bader_charge_e": 2.27}]}, "perfect_crystal_r2SCAN": {"space_group": "F-43m (216)", "unstrained_cell_to_which_the_indices_refer": {"a_ang": 3.61, "b_ang": 3.61, "c_ang": 3.61, "alpha": 90.0, "beta": 90.0, "gamma": 90.0}, "bulk_modulus_at_fixed_shape_and_sites_GPa": 391, "unstrained_gap_eV": 5.0, "atoms": [{"element": "N", "neighbours_ang": "4 B at 1.563", "bader_charge_e": -2.26}, {"element": "B", "neighbours_ang": "4 N at 1.563", "bader_charge_e": 2.26}]}, "structure_r2SCAN": {"space_group": "P3m1 (156)", "cell_ang": [[2.552, 0.0, 0.0], [1.276, 2.21, 0.0], [0.0, 0.0, 50.054]], "atoms_ang": ["B 0.000 0.000 -0.019", "N 0.000 0.000 1.544", "B 2.552 1.474 2.065", "N 2.552 1.474 3.628", "B 1.276 0.737 4.149", "N 1.276 0.737 5.713", "B 0.000 0.000 6.233", "N 0.000 0.000 7.797", "B 2.552 1.474 8.318", "N 2.552 1.474 9.881", "B 1.276 0.737 10.402", "N 1.276 0.737 11.965", "B 0.000 0.000 12.486", "N 0.000 0.000 14.049", "B 2.552 1.474 14.570", "N 2.552 1.474 16.133", "B 1.276 0.737 16.654", "N 1.276 0.737 18.217", "B 0.000 0.000 18.738", "N 0.000 0.000 20.301", "B 2.552 1.474 20.826", "N 2.552 1.474 22.402", "B 0.000 0.000 22.925", "N 0.000 0.000 24.487", "B 1.276 0.737 25.008", "N 1.276 0.737 26.571", "B 2.552 1.474 27.096", "N 2.552 1.474 28.672", "B 1.276 0.737 29.196", "N 1.276 0.737 30.758", "B 0.000 0.000 31.279", "N 0.000 0.000 32.842", "B 2.552 1.474 33.363", "N 2.552 1.474 34.926", "B 1.276 0.737 35.447", "N 1.276 0.737 37.010", "B 0.000 0.000 37.531", "N 0.000 0.000 39.094", "B 2.552 1.474 39.615", "N 2.552 1.474 41.178", "B 1.276 0.737 41.699", "N 1.276 0.737 43.263", "B 0.000 0.000 43.783", "N 0.000 0.000 45.347", "B 2.552 1.474 45.868", "N 2.552 1.474 47.431", "B 1.276 0.737 47.952", "N 1.276 0.737 49.515"]}, "run_times": ["r²SCAN relaxation of the perfect crystal, in the DFT code (2 atoms): 6 s on 8 vCPUs (AMD EPYC).", "r²SCAN relaxation of a fault, with single points of it and of the perfect crystal, in the DFT code (48 atoms): 166 s on 16 vCPUs (AMD EPYC).", "HSE06 single points on r²SCAN's structures, in the DFT code (48 atoms): 1,601 s on 16 vCPUs (Intel Xeon).", "PBEsol search for the perfect crystal's volume, in the DFT code (2 atoms): 4 s on 8 vCPUs (AMD EPYC).", "PBEsol single points on r²SCAN's structures, in the DFT code (48 atoms): 33 s on 16 vCPUs (AMD EPYC).", "LDA search for the perfect crystal's volume, in the DFT code (2 atoms): 3 s on 8 vCPUs (AMD EPYC).", "LDA single points on r²SCAN's structures, in the DFT code (48 atoms): 76 s on 16 vCPUs (Intel Xeon).", "TASK single points on r²SCAN's structures, in the DFT code (48 atoms): 54 s on 16 vCPUs (AMD EPYC)."]}